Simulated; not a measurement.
{"formula": "KMgInCl6", "space_group": "P-31c", "property": "orbital make-up of the electronic states", "method": {"name": "r²SCAN+rVV10, with Löwdin's projections of the states", "program": "our DFT code", "known_error": "In our tests on 61 crystals, our DFT code and VASP agreed within 0.05 eV on a centre and 1 point on a share nine times in ten, but another choice of orbitals often changes a share by 10 to 60% of itself, and typically moves a centre by 0.1 eV, or by 0.3 for an early metal's d and 0.7 for a metal's p."}, "notes": ["Our DFT code projects the states on free atoms' orbitals, made orthogonal by Löwdin's method, and our own script averages over energy, so counts and shares are approximate.", "A shell's centre is the mean energy of the middle 80% of its filled states, over all its element's atoms, and its marks are the means around their 10% and 90% points. Its count includes its share of the bonds, so a formally empty shell has one too.", "Energies are from the valence-band top, and states are counted down to −17 eV. A shell may have gaps between its marks, so its centre is a mean and needn't be a level. Weight in a distant band can pull a mark far out, and the centre too.", "The shares of the highest filled and the lowest empty state are means over any states that are degenerate with them. Those within 0.3 eV can differ, since a flatter band nearby can outweigh that state.", "The rest of the states lies in shells that aren't named, such as most elements' outer s, or in no orbital, as between the atoms. Most metals' empty p shells aren't projected on, so their neighbours' counts and shares take in part of that weight.", "These states are calculated without spin–orbit coupling, which would split In 5p.", "The remaining notes are on the crystal's structure and ground state.", "The gap of a halide in r²SCAN+rVV10 is typically 25 to 35% too narrow, by our tests."], "values": {"filled_shells": {"K 3p": {"electrons_per_atom": 6.0, "centre_eV": -10.77, "lower_mark_eV": -10.8, "upper_mark_eV": -10.7}, "In 5s": {"electrons_per_atom": 0.8, "centre_eV": -5.71, "lower_mark_eV": -13.9, "upper_mark_eV": -4.2}, "In 5p": {"electrons_per_atom": 1.4, "centre_eV": null, "lower_mark_eV": null, "upper_mark_eV": -1.8}, "Cl 3p": {"electrons_per_atom": 5.6, "centre_eV": -1.06, "lower_mark_eV": -2.8, "upper_mark_eV": -0.1}}, "shares_within_0.3_eV_of_the_valence_band_top_percent": {"Cl 3p": 99, "the rest": 1}, "shares_within_0.3_eV_of_the_conduction_band_bottom_percent": {"In 5s": 51, "Cl 3p": 34, "the rest": 15}, "shares_of_the_highest_filled_state_percent": {"Cl 3p": 100}, "shares_of_the_lowest_empty_state_percent": {"In 5s": 45, "Cl 3p": 26, "the rest": 29}}, "structure": {"cell": {"a": 6.511, "c": 13.451}, "sites": [["K", "2b", 0, 0, 0], ["Mg", "2c", "1/3", "2/3", 0.25], ["In", "2d", "2/3", "1/3", 0.25], ["Cl", "12i", 0.0027, 0.3707, 0.143]], "relaxed_in": "r²SCAN+rVV10", "starting_structure": "a calculated one from the Alexandria database"}, "ground_state": {"method": "r²SCAN+rVV10", "program": "our DFT code", "energy_above_hull_meV_per_atom": 0, "magnetic_order": "none"}, "notes_on_the_results": {"notes": ["Part of In 5p lies far down, among the s bands, which pull its lower mark down to −13.5 eV, and can pull its centre too, which comes out at −6.85 eV, so neither is given as a value.", "The highest energy at which K 3p holds most of the states is −10.69 eV, and the next band begins 6.30 eV above that."]}, "run_times": {"this_property": ["Our DFT code, r²SCAN+rVV10 single point with density of states (18 atoms, 75 k-points, 500-point k-mesh for the density of states): 38 s on 16 vCPUs (Intel Xeon)."]}}